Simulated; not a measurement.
{"property": "adsorption energy", "adsorbate": "Hf(OtBu)4", "adsorbate_name": "tetrakis(tert-butoxo)hafnium", "adsorbate_formula": "C16H36HfO4", "surface": "bare TiN(100)", "series": ["Adsorption of compounds of Hf on bare TiN(100), changing the ligands", "Adsorption of Hf(OtBu)4 on the metals, nitrides and oxides that meet in selective deposition, changing the surface"], "definition": "The energy of the slab with one adsorbate, less those of the relaxed clean slab and the free adsorbate, so that a negative one means binding. It has no zero-point, thermal or spin–orbit term.", "method": "Plane-wave PAW DFT, with a dipole correction and Gaussian smearing of 0.2 eV, extrapolated to none. r²SCAN+rVV10 relaxed the slabs at a cutoff of 570 eV with a shifted 2×2 mesh, and their energies are single points with a shifted 3×3 mesh. rev-vdW-DF2 and vdW-DF2 each relaxed the lowest structure and its references again, with no search of its own (so a looser form may be lower in it) and with the slab scaled to its own lattice, at 510 eV (570 for vdW-DF2). The free adsorbate is in a box, at Γ with 0.01 eV of smearing, relaxed from a conformer that the learned potential OrbMol chose. The DFT code's cutoffs are the middle of a smooth edge, and its single points have its search for lower electronic states. The slab's runs have no spin.", "slab": "The slab was cut from the bulk crystal, with 4 atomic layers. The lowest 2 are held at the bulk's places. Its pattern was then repeated in a wider cell. Its cell has 80 Ti and 80 N, and one adsorbate on one side, which is 0.56 per nm².", "search": "The learned potential PET-MAD with D3 and another learned potential proposed poses from 240 starts and 48 further moves. DFT took a few steps in 9 trials, and went on to relax 2. The search was for the whole molecule, and didn't look for its reactions, whose products may lie much lower. Starts were put in contact, so a barrier may lie between the gas and a structure here.", "known_errors": "Against 5 measured energies of small molecules on RuO₂, IrO₂ and TiN, r²SCAN+rVV10 failed our check. It missed them by 0.47 eV on average (41% of their mean), mostly binding too strongly. The other methods' errors in the energies were 31% in rev-vdW-DF2, 17% in vdW-DF2 and 36% in RPBE. None of those adsorbates had Hf. Against the RPA on its own structures, on Cu, Ru, Mo and TiN, r²SCAN+rVV10 bound molecules more strongly by 0.42 eV on average (44%, in 38 cases), and atoms and radicals by 0.45 eV (12%, in 17). rev-vdW-DF2 did so by 21% and 13%. In 70 random cases, two searches that were at least as thorough as this one differed by over 0.05 eV in five (by up to 1.2 eV, or about 50%), and in a sixth only one of them found a minimum with the molecule whole. So a lower structure is missed in a few per cent or more. In 25 cases, 1.3 to 2 times the area moved the energy by 0.02 eV on average (1%), and 0.19 at most. On ten metallic faces two more held layers moved CO's and O's energies by 0.06 eV on average (2%), and by 0.13 at most. ", "adsorption_energy_eV": {"r²SCAN+rVV10": -3.72, "rev-vdW-DF2": -2.95, "vdW-DF2": -2.29}, "agreement": "The 3 functionals agree on the sign. They span 1.43 eV, or 38% of r²SCAN+rVV10's value.", "log10_of_the_desorption_rate_per_s": {"about": "Only an estimate, which takes the binding energy for the barrier. Its prefactor of 1e16 per second is assumed, and could be off by two or three powers of ten. Each 0.1 eV of error in the energy is about another, and r²SCAN+rVV10 mostly binds too strongly, so the true rate is probably higher, and may lie outside the range. A reaction may come first.", "150 °C": {"r²SCAN+rVV10": -28, "range_over_the_functionals": [-28, -11]}, "300 °C": {"r²SCAN+rVV10": -17, "range_over_the_functionals": [-17, -4]}}, "in_r²SCAN+rVV10": {"geometry": {"about": "A bond here is a distance within 0.4 Å of the sum of two covalent radii, or 0.3 Å with H.", "binding": "Its Hf is bonded to 1 N of the surface; 4 of its O are each bonded to 1 Ti of the surface.", "bonds_to_the_surface": {"adsorbate Hf (which had bonds to 4 O) to surface N (which had bonds to 5 Ti)": {"ang": [2.0], "bond_index_ICOBI": [1.09]}, "adsorbate O (which had bonds to 1 C and 1 Hf) to surface Ti (which had 5 N among its neighbours)": {"ang": [2.23, 2.23, 2.23, 2.23], "bond_index_ICOBI": [0.29, 0.29, 0.29, 0.29]}}, "height_of_its_lowest_Hf_over_the_outermost_N_and_Ti_ang": 2.19, "its_most_changed_bonds_free_and_adsorbed_ang": {"Hf–O": [[1.919, 2.095], [1.919, 2.095], [1.92, 2.095], [1.919, 2.094]], "C–O": [[1.41, 1.432], [1.412, 1.432], [1.412, 1.432], [1.412, 1.432]], "C–C": [[1.525, 1.535], [1.526, 1.535], [1.526, 1.535], [1.526, 1.535]]}, "largest_move_in_the_slab_but_for_H_ang": {"Ti": 0.19}, "shortest_distance_to_its_periodic_images_ang": 3.62}, "parts_of_the_energy_eV": {"straining_the_slab": 0.93, "straining_the_adsorbate": 4.03, "between_its_periodic_images_without_the_slab": -0.04, "joining_the_two_in_those_shapes": -8.64}, "rVV10's_term_within_the_whole_eV": -1.87, "bader_charges_e": {"net_on_the_adsorbate's_atoms": -0.58, "at_its_closest_bonds_before_and_after": {"adsorbate Hf (which had bonds to 4 O)": [2.64, 2.43], "surface N (which had bonds to 5 Ti)": [-1.78, -1.85], "adsorbate O (which had bonds to 1 C and 1 Hf)": [-1.26, -1.26], "surface Ti (which had 5 N among its neighbours)": [1.84, 1.87]}}, "dipole_of_the_free_adsorbate_debye": 0.23, "work_function_clean_and_covered_eV": [2.79, 2.01], "d_band_centre_of_the_clean_site_from_the_fermi_level_eV": {"Ti": 0.83}, "structure": {"about": "In Å, from the slab's nearest atom, with z along the outward normal.", "cell_ang": [[13.359, 0.0, 0.0], [0.0, 13.359, 0.0], [0.0, 0.0, 30.0]], "adsorbate": ["Hf 0.00 0.00 1.99", "C -3.62 2.03 3.16", "C -3.09 0.60 3.04", "C -4.23 -0.34 2.61", "C -2.60 0.10 4.40", "O -2.01 0.57 2.10", "H -4.47 2.07 3.85", "H -2.84 2.70 3.53", "H -3.96 2.38 2.19", "H -3.82 -1.27 2.22", "H -4.88 0.15 1.87", "H -4.88 -0.58 3.46", "H -2.43 -0.98 4.36", "H -3.34 0.29 5.17", "H -1.67 0.59 4.69", "C 0.10 2.59 4.40", "C 0.60 3.09 3.04", "C 2.03 3.61 3.17", "C -0.33 4.23 2.61", "O 0.57 2.01 2.10", "H 0.59 1.66 4.69", "H 0.29 3.33 5.18", "H -0.98 2.42 4.36", "H 2.07 4.46 3.85", "H 2.70 2.84 3.53", "H 2.38 3.95 2.19", "H 0.16 4.87 1.87", "H -1.27 3.82 2.22", "H -0.57 4.87 3.46", "C -0.10 -2.60 4.40", "C -0.60 -3.10 3.04", "C 0.33 -4.24 2.61", "C -2.03 -3.62 3.16", "O -0.57 -2.02 2.10", "H -0.30 -3.35 5.17", "H 0.97 -2.44 4.36", "H -0.59 -1.68 4.69", "H 1.27 -3.83 2.22", "H -0.16 -4.88 1.87", "H 0.57 -4.88 3.46", "H -2.07 -4.47 3.84", "H -2.71 -2.85 3.53", "H -2.38 -3.96 2.18", "C 4.23 0.34 2.61", "C 3.09 -0.60 3.04", "C 2.59 -0.11 4.40", "C 3.62 -2.03 3.16", "O 2.01 -0.57 2.10", "H 4.87 0.58 3.46", "H 4.88 -0.15 1.87", "H 3.82 1.27 2.22", "H 3.34 -0.30 5.17", "H 1.67 -0.60 4.69", "H 2.42 0.97 4.36", "H 4.47 -2.07 3.85", "H 3.96 -2.38 2.18", "H 2.85 -2.71 3.52"], "nearest_atoms_of_the_slab": ["N 0.00 0.00 0.00", "Ti -2.11 0.70 -0.13", "Ti 0.70 2.11 -0.13", "Ti -0.70 -2.11 -0.13", "Ti 2.11 -0.70 -0.13", "Ti 0.69 -4.70 -0.28", "Ti -4.70 -0.69 -0.28", "Ti 4.70 0.69 -0.28", "Ti -0.69 4.70 -0.28", "N -1.35 -4.04 -0.15", "N 1.35 4.04 -0.15", "N -4.04 1.35 -0.15", "N 4.04 -1.35 -0.15", "N -2.69 -1.36 -0.17", "N 2.69 1.36 -0.17", "N 1.36 -2.69 -0.17", "N -1.36 2.69 -0.17", "N 0.00 -6.68 -0.13", "N -6.68 0.00 -0.13", "Ti -3.36 -3.35 -0.29", "Ti 3.35 -3.36 -0.29", "Ti -3.35 3.36 -0.29", "Ti 3.36 3.35 -0.29", "Ti -2.01 -6.01 -0.30", "Ti -6.01 2.01 -0.30", "Ti 2.01 6.01 -0.30", "Ti 6.01 -2.01 -0.30", "N -5.35 -2.68 -0.12"]}}, "as_the_other_functionals_relaxed_it": {"rev-vdW-DF2": {"lattice_longer_by_percent": 0.1, "bond_from_its_Hf_to_N_ang": 2.01}, "vdW-DF2": {"lattice_longer_by_percent": 2.5, "bond_from_its_Hf_to_N_ang": 2.03}}, "orbital_levels_from_the_vacuum_eV": {"about": "An empty level within 1.2 eV of the vacuum is left out.", "r²SCAN+rVV10": {"free_adsorbate": {"highest_filled": -6.15}}}, "runs_below": "They are those on the slab with its adsorbate, and any that ran out of memory. The references' had like inputs, and are left out with their warnings. The first steps were stopped after six on purpose, which the DFT code can call a failure.", "run_times": ["relaxations with a learned potential, and not DFT (217 atoms): 83 s on one shared H100.", "search for poses with the learned potential PET-MAD-S 1.6.0 and D3 (217 atoms): 6,162 s on 16 vCPUs (AMD EPYC).", "r²SCAN+rVV10 first steps from several poses in the DFT code, 3 runs (217 atoms): 610 to 2,057 s each on 16 vCPUs (AMD EPYC).", "r²SCAN+rVV10 relaxation, 2 runs (217 atoms): 375 to 507 s each on 16 vCPUs (AMD EPYC).", "r²SCAN+rVV10 single point (217 atoms): 1,373 s on 32 vCPUs (Intel Xeon).", "rev-vdW-DF2 relaxation (217 atoms): 430 s on 16 vCPUs (AMD EPYC).", "rev-vdW-DF2 single point (217 atoms): 205 s on 32 vCPUs (AMD EPYC).", "vdW-DF2 relaxation (217 atoms): 1,441 s on 16 vCPUs (AMD EPYC).", "vdW-DF2 single point (217 atoms): 190 s on 32 vCPUs (AMD EPYC).", "run in the DFT code that needed more memory: 52 s on 8 vCPUs (AMD EPYC)."]}